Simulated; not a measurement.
{"material": "amorphous SiO₂/largely crystalline HfO₂ with an oxide layer of 75% Tb and 25% Pr", "family": "dipole layers between amorphous silica and largely crystalline hafnia", "design": {"dopant": "Pr", "codopant": "Tb", "share": 75}, "added_cations_1e14_per_cm2": {"Pr": 1.81, "Tb": 5.44}, "method": "Learned potentials made this structure. NEP89 quenched the two films, and PET-MAD relaxed them, and then, with every mass set to 25 u, melted the middle of the stack at 5000 K, held it at 3200 K for 4.5 ps, cooled it to 1400 K in 9 ps and then to 100 K, and relaxed it. r²SCAN in our DFT code at 500 eV (PAW, Γ point, dipole correction) then relaxed it for up to 12 steps, towards 0.12 eV/Å. Atoms tagged 0 stayed where the potentials put them, and those tagged 2 moved as one body. The undoped stacks' and crystalline oxides' values were calculated beforehand in our DFT code, with the same PAW files. A threshold shift is the vacuum step of a blank, which is the same stack with a layer of HfO₂, less this stack's. The learned potential is poor for open 4f shells, so it melted La in place of Pr, and only the DFT relaxation tells the two apart. There Pr is trivalent, with its 4f electrons held in the core, so their levels are left out of the gap. The learned potential is poor for open 4f shells, so it melted Y in place of Tb, and only the DFT relaxation tells the two apart. There Tb is trivalent, with its 4f electrons held in the core, so their levels are left out of the gap.", "check_against_measurements": "This method missed its check: for six elements, differences between mean shifts were 0.32 V off, where 0.25 was allowed and predicting no change gives 0.44. That supports a large change's direction, and not its size. The other quantities are unchecked. No measured shift was compared for Pr. No measured shift was compared for Tb.", "limits": "There is no silicon channel, gate metal or fixed charge, and the layer was put at the interface by hand. The potentials have no explicit long-range electrostatics. PET-MAD's energies favour large dipoles more than r²SCAN's do, so it probably exaggerates differences between layers. The slab's free faces can set its gap. The melt's height is fixed by an assumed volume for each oxide, which the added thickness mostly repeats.", "note": "This is one small glass. Its step scatters from glass to glass by 0.6 to 1.2 V, depending on the layer, so only the mean of many is a prediction. A state's shares are as our DFT code divides it among the atoms, and another division would give other shares.", "caution": "Some of these results are doubtful; see the notes after them.", "zero_of_the_shifts": "The blank only adds HfO₂ to HfO₂, which should shift nothing, yet its vacuum step lies 0.26 ± 0.05 V from that of the stack with no layer, for an unknown cause. So the zero of these shifts is unsure by about that much, and those from the blank were mostly more negative than the measured ones.", "threshold_shift_of_all_cells_V": {"mean": -0.464, "standard_error": 0.074, "cells": 128, "mean_from_the_stack_with_no_layer": -0.199}, "r2SCAN": {"vacuum_step_hafnia_less_silica_eV": -0.306, "slab_gap_eV": 3.851, "highest_filled_state_shares": {"Si": 0.02, "O": 0.95, "Hf": 0.01, "Tb": 0.02, "Pr": 0.0}, "lowest_empty_state_shares": {"Si": 0.09, "O": 0.61, "Hf": 0.21, "Tb": 0.04, "Pr": 0.05}, "threshold_shift_V": -1.167, "largest_force_left_eV_per_angstrom": 0.067, "dopants": {"Pr": {"effective_coordination_number": 4.61, "oxygen_bond_angstrom": 2.356, "share_of_its_oxygens_on_Si": 0.22, "share_of_its_oxygens_on_Hf": 0.67}, "Tb": {"effective_coordination_number": 5.56, "oxygen_bond_angstrom": 2.276, "share_of_its_oxygens_on_Si": 0.24, "share_of_its_oxygens_on_Hf": 0.83}}, "Si_O_Si_bridges": 42, "oxygens_on_one_Si": 12, "O_O_bonds": 0}, "structure_from_the_learned_potentials": {"cell_angstrom": [10.5, 10.5, 29.0], "elements": "Si Si O O O O O Si O O Si O O O Si O O O Si O O Si Si O O O O Si O O O O Si O Si O Si O Si O O O O O Si O Si Si Si O O Si Si O O O O O O Si O O O O O Si O Si Si O Si O O O O Hf O Hf Hf Hf O O O O O O Hf Hf Hf O O O Hf Hf Hf O O O O O Hf O O O O Hf Hf O O Hf O Hf O O O Hf Hf O O O Hf Hf O O Hf O Hf Hf O Hf O Hf O O O O O O O O O O O O Tb Pr Tb Tb O O O Tb O Tb O O O O O Tb O O Pr O", "tags": "00011101010000001100100100011011000111101101111110000000010110110001011022212212211211211212211211212222111122221212121212111122212211111111222211111111111111111111", "positions_angstrom": [[7.484, 8.54, 6.066], [7.099, 0.85, 6.054], [1.597, 6.34, 5.723], [5.533, 0.424, 11.771], [6.619, 7.047, 12.989], [8.14, 0.765, 11.281], [4.735, 9.194, 8.732], [2.928, 8.422, 11.634], [6.748, 2.186, 5.188], [9.841, 9.32, 11.763], [2.865, 2.581, 6.191], [6.34, 3.605, 7.298], [8.898, 7.745, 6.112], [1.711, 3.65, 5.754], [1.023, 4.974, 6.365], [5.766, 0.5, 6.954], [4.219, 6.711, 14.003], [6.879, 4.193, 17.71], [5.43, 6.338, 5.829], [4.28, 2.982, 5.551], [6.322, 2.744, 11.019], [6.027, 9.98, 8.204], [9.657, 0.68, 7.884], [10.05, 3.456, 11.318], [5.428, 6.012, 7.444], [2.886, 7.628, 7.68], [1.308, 4.886, 7.967], [6.286, 3.843, 16.184], [5.213, 5.062, 11.978], [9.919, 5.189, 6.173], [6.544, 0.507, 9.346], [9.716, 4.5, 9.121], [6.574, 5.019, 8.081], [10.076, 2.051, 8.679], [5.82, 3.424, 5.758], [1.567, 3.079, 9.885], [6.612, 1.148, 10.816], [3.779, 1.667, 13.239], [5.09, 6.576, 12.616], [6.456, 7.503, 5.4], [3.49, 1.422, 10.408], [0.744, 5.908, 10.536], [7.07, 8.876, 7.614], [4.328, 7.573, 11.581], [5.501, 4.135, 10.681], [6.481, 4.939, 9.677], [0.192, 4.945, 11.797], [3.951, 0.825, 11.872], [8.808, 9.856, 10.614], [3.097, 2.569, 7.79], [2.08, 8.963, 5.594], [1.762, 10.338, 6.425], [2.645, 7.499, 6.076], [8.332, 1.097, 7.074], [2.472, 10.2, 7.868], [7.482, 9.965, 5.254], [10.321, 6.966, 8.124], [2.512, 8.64, 10.07], [4.007, 6.961, 5.386], [0.332, 5.681, 8.994], [3.139, 9.954, 12.228], [2.395, 1.121, 5.67], [9.406, 10.137, 9.126], [4.13, 3.828, 9.881], [0.201, 0.15, 6.754], [9.241, 6.435, 7.003], [7.943, 5.784, 7.694], [10.448, 3.172, 9.745], [3.154, 8.936, 8.602], [7.767, 8.618, 10.704], [3.058, 2.695, 9.428], [5.884, 4.93, 5.102], [5.622, 4.167, 21.882], [5.625, 7.667, 21.875], [8.15, 0.674, 22.076], [0.123, 7.922, 19.721], [8.147, 7.672, 22.073], [4.366, 0.667, 23.459], [5.635, 0.452, 17.174], [9.616, 4.169, 23.471], [2.896, 7.664, 22.066], [7.383, 4.235, 15.017], [1.178, 7.686, 18.077], [0.375, 0.68, 21.878], [0.98, 5.923, 15.198], [1.281, 5.925, 20.095], [4.367, 4.165, 23.465], [8.072, 0.668, 19.726], [2.522, 6.034, 18.379], [5.656, 2.419, 23.839], [3.32, 7.182, 16.57], [0.372, 4.167, 21.888], [9.616, 7.67, 23.46], [2.321, 7.277, 14.739], [5.538, 8.026, 19.706], [3.216, 2.413, 23.894], [1.655, 9.367, 20.199], [7.024, 9.446, 20.281], [0.408, 9.422, 23.822], [6.638, 5.975, 20.138], [1.784, 9.418, 22.355], [0.374, 7.666, 21.877], [2.9, 0.67, 22.069], [3.217, 9.415, 23.88], [7.038, 2.291, 20.279], [0.789, 0.702, 19.762], [0.225, 3.975, 19.719], [1.096, 1.282, 14.075], [8.466, 5.925, 23.893], [9.619, 0.671, 23.463], [5.627, 0.677, 21.88], [1.78, 2.417, 22.368], [1.295, 4.178, 17.983], [5.656, 9.418, 23.827], [1.889, 0.766, 18.102], [7.032, 5.92, 22.364], [2.853, 0.791, 14.82], [8.148, 4.17, 22.085], [9.746, 9.897, 19.488], [3.218, 5.92, 23.891], [7.778, 6.015, 18.381], [7.035, 9.422, 22.363], [9.754, 2.058, 19.588], [9.188, 7.969, 14.121], [8.447, 7.591, 12.338], [6.12, 7.25, 18.009], [4.365, 7.664, 23.454], [1.78, 5.914, 22.367], [8.469, 9.421, 23.891], [2.834, 2.647, 18.044], [0.406, 5.922, 23.839], [7.032, 2.421, 22.37], [2.741, 2.443, 15.994], [6.215, 2.184, 15.96], [4.885, 9.671, 18.648], [9.056, 0.183, 14.974], [3.666, 7.358, 19.323], [1.397, 4.662, 12.77], [7.572, 0.448, 17.859], [1.819, 2.493, 20.146], [8.468, 2.42, 23.898], [5.656, 5.919, 23.831], [0.408, 2.417, 23.842], [2.896, 4.166, 22.082], [5.652, 3.807, 19.568], [8.479, 9.03, 16.614], [5.573, 6.984, 15.923], [2.888, 9.192, 17.888], [9.832, 3.528, 14.762], [9.402, 5.796, 12.425], [4.698, 2.022, 18.309], [1.39, 3.63, 14.623], [8.96, 7.596, 18.705], [0.128, 9.823, 13.768], [9.154, 4.912, 19.255], [6.357, 9.287, 16.076], [1.904, 7.817, 12.727], [1.825, 9.23, 15.087], [5.036, 4.826, 16.022], [9.195, 5.634, 14.872], [3.697, 4.445, 18.791], [3.909, 10.41, 16.255], [8.174, 2.11, 14.308], [7.946, 6.596, 16.347]]}, "structure_after_r2SCAN": {"cell_angstrom": [10.5, 10.5, 29.0], "elements": "Si Si O O O O O Si O O Si O O O Si O O O Si O O Si Si O O O O Si O O O O Si O Si O Si O Si O O O O O Si O Si Si Si O O Si Si O O O O O O Si O O O O O Si O Si Si O Si O O O O Hf O Hf Hf Hf O O O O O O Hf Hf Hf O O O Hf Hf Hf O O O O O Hf O O O O Hf Hf O O Hf O Hf O O O Hf Hf O O O Hf Hf O O Hf O Hf Hf O Hf O Hf O O O O O O O O O O O O Tb Pr Tb Tb O O O Tb O Tb O O O O O Tb O O Pr O", "tags": "00011101010000001100100100011011000111101101111110000000010110110001011022212212211211211212211211212222111122221212121212111122212211111111222211111111111111111111", "positions_angstrom": [[7.484, 8.54, 6.066], [7.099, 0.85, 6.054], [1.597, 6.34, 5.723], [5.588, 0.312, 11.665], [6.696, 7.023, 12.896], [8.203, 0.726, 11.26], [4.735, 9.194, 8.732], [3.002, 8.372, 11.578], [6.748, 2.186, 5.188], [9.919, 9.245, 11.638], [2.865, 2.581, 6.191], [6.34, 3.605, 7.298], [8.898, 7.745, 6.112], [1.711, 3.65, 5.754], [1.023, 4.974, 6.365], [5.766, 0.5, 6.954], [4.306, 6.688, 13.84], [7.14, 4.096, 17.342], [5.43, 6.338, 5.829], [4.28, 2.982, 5.551], [6.373, 2.686, 10.999], [6.027, 9.98, 8.204], [9.657, 0.68, 7.884], [10.116, 3.42, 11.318], [5.428, 6.012, 7.444], [2.886, 7.628, 7.68], [1.308, 4.886, 7.967], [6.507, 3.746, 15.834], [5.27, 5.019, 11.932], [9.919, 5.189, 6.173], [6.611, 0.506, 9.302], [9.739, 4.497, 9.147], [6.574, 5.019, 8.081], [10.076, 2.051, 8.679], [5.82, 3.424, 5.758], [1.601, 3.037, 9.876], [6.675, 1.1, 10.789], [3.889, 1.688, 13.066], [5.178, 6.556, 12.484], [6.456, 7.503, 5.4], [3.527, 1.318, 10.3], [0.855, 5.873, 10.5], [7.07, 8.876, 7.614], [4.403, 7.536, 11.434], [5.546, 4.069, 10.665], [6.512, 4.896, 9.666], [0.294, 4.914, 11.755], [4.023, 0.765, 11.769], [8.842, 9.807, 10.565], [3.097, 2.569, 7.79], [2.08, 8.963, 5.594], [1.762, 10.338, 6.425], [2.645, 7.499, 6.076], [8.332, 1.097, 7.074], [2.472, 10.2, 7.868], [7.482, 9.965, 5.254], [10.321, 6.966, 8.124], [2.504, 8.64, 10.052], [4.007, 6.961, 5.386], [0.346, 5.682, 8.992], [3.224, 9.901, 12.196], [2.395, 1.121, 5.67], [9.426, 10.105, 9.08], [4.172, 3.757, 9.879], [0.201, 0.15, 6.754], [9.241, 6.435, 7.003], [7.943, 5.784, 7.694], [10.484, 3.156, 9.742], [3.154, 8.936, 8.602], [7.776, 8.603, 10.659], [3.087, 2.646, 9.418], [5.884, 4.93, 5.102], [5.931, 4.007, 21.552], [5.933, 7.507, 21.545], [8.458, 0.514, 21.746], [0.422, 7.766, 19.406], [8.455, 7.512, 21.743], [4.674, 0.507, 23.129], [5.923, 0.304, 16.87], [9.924, 4.01, 23.141], [3.204, 7.504, 21.736], [7.568, 4.181, 14.646], [1.45, 7.516, 17.766], [0.684, 0.52, 21.548], [1.166, 5.86, 15.144], [1.56, 5.769, 19.774], [4.676, 4.005, 23.134], [8.381, 0.518, 19.412], [2.829, 5.895, 18.094], [5.964, 2.259, 23.509], [3.609, 7.054, 16.359], [0.68, 4.007, 21.558], [9.924, 7.51, 23.13], [2.477, 7.213, 14.663], [5.809, 7.898, 19.407], [3.525, 2.253, 23.564], [1.948, 9.218, 19.864], [7.348, 9.29, 19.95], [0.716, 9.262, 23.492], [6.952, 5.823, 19.839], [2.092, 9.258, 22.025], [0.682, 7.506, 21.547], [3.208, 0.51, 21.738], [3.525, 9.255, 23.55], [7.357, 2.131, 19.955], [1.083, 0.548, 19.429], [0.514, 3.827, 19.387], [1.282, 1.226, 13.951], [8.774, 5.765, 23.562], [9.928, 0.511, 23.132], [5.935, 0.517, 21.55], [2.088, 2.257, 22.038], [1.609, 4.021, 17.644], [5.964, 9.258, 23.496], [2.188, 0.63, 17.78], [7.34, 5.76, 22.034], [3.055, 0.723, 14.659], [8.456, 4.011, 21.755], [10.058, 9.75, 19.069], [3.526, 5.76, 23.56], [8.05, 5.882, 18.094], [7.343, 9.262, 22.033], [10.068, 1.913, 19.286], [9.365, 7.907, 13.994], [8.542, 7.566, 12.27], [6.366, 7.09, 17.734], [4.673, 7.505, 23.124], [2.088, 5.754, 22.037], [8.777, 9.261, 23.561], [3.151, 2.518, 17.84], [0.714, 5.762, 23.508], [7.34, 2.261, 22.04], [3.071, 2.34, 15.798], [6.508, 2.077, 15.627], [5.184, 9.548, 18.346], [9.311, 0.054, 14.8], [3.937, 7.24, 19.048], [1.475, 4.641, 12.747], [7.846, 0.326, 17.556], [2.134, 2.339, 19.82], [8.776, 2.26, 23.568], [5.964, 5.759, 23.501], [0.716, 2.257, 23.511], [3.204, 4.006, 21.752], [5.978, 3.666, 19.252], [8.759, 8.904, 16.395], [5.851, 6.897, 15.625], [3.158, 9.057, 17.606], [10.066, 3.415, 14.812], [9.479, 5.764, 12.303], [5.017, 1.884, 18.017], [1.624, 3.598, 14.646], [9.245, 7.438, 18.427], [0.384, 9.74, 13.604], [9.442, 4.712, 18.866], [6.623, 9.137, 15.798], [1.971, 7.772, 12.654], [1.994, 9.145, 15.047], [5.23, 4.692, 15.699], [9.411, 5.519, 14.687], [3.991, 4.312, 18.548], [4.223, 10.249, 15.918], [8.465, 2.018, 14.135], [8.177, 6.516, 16.099]]}, "notes_on_the_results": {"known_limit": "Where our DFT code holds a lanthanide's 4f shell in the core, it uses pslibrary's PAW files with an added f projector. That projector was set by agreement with VASP, so a repeat in VASP isn't wholly independent. "}, "run_times": ["melt and quench of 2 cells with the learned potential PET-MAD, 64 runs (164 atoms): 2,642 to 5,636 s each on 4 vCPUs (AMD EPYC, Intel Xeon).", "r²SCAN relaxation in our DFT code, 128 runs (164 atoms): 145 to 1,518 s each on 16 vCPUs (AMD EPYC, Intel Xeon).", "HSE06 single point in our DFT code, 4 runs (164 atoms): 459 to 726 s each on 16 vCPUs (AMD EPYC)."]}